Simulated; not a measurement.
{"fragment": "Ru(C2H5)(CO)", "formula": "RuC3H5O", "face": "Ru(0001)", "about": "Part of a network of reactions for the thermal atomic layer deposition of Ru on itself. The slab was cut from the crystal at rev-vdW-DF2's lattice (a = 2.711, c = 4.276 Å), and is 6.4 Å thick, with its lowest 50% of atoms held. In rev-vdW-DF2's tests of this slab with Cl, CO and an adatom, a finer k-mesh than the energies' moved an energy of adsorption by up to 0.01 eV (0.5%), a wider cell (where the site was the same) by 0.01 eV (0.6%), and more held layers by 0.07 eV (3.3%), where the percentages are of those energies' mean size.", "method": "Plane-wave PAW DFT. rev-vdW-DF2 made the structures and vibrations, from starts that learned potentials proposed, and r²SCAN+rVV10, optB88-vdW and RPBE are single points on those structures. optB88-vdW is close kin to rev-vdW-DF2, so their agreement shows little, and RPBE has no dispersion, so it binds large fragments too weakly. A star marks what is adsorbed. Each fragment is alone in its cell on a clean face, where a film that grows is crowded and rough. Energies are electronic, with no zero-point energy unless they say so. The slab is Ru64, with its lowest 32 atoms held, in a cell of 1.02 nm² by 25 Å, with a dipole correction. Its k-mesh is 2×2 shifted for structures and 3×3 shifted for energies, which are extrapolated from a Gaussian smearing of 0.2 eV. Each energy had a search for lower electronic states. rev-vdW-DF2's also tested for a magnet, and the other methods have spin only where it found one. Free molecules and solids were relaxed in rev-vdW-DF2 too, in cells and meshes of their own, and each method has one cutoff for them and the slab. Atoms count as bonded within 1.22 times the sum of their covalent radii plus 0.1 Å, and hollows of different stacking aren't told apart. Wavenumbers are with the slab held still, so by the reduced mass the stretch of a bond to one of its atoms is too low, by up to about half where that atom is much the lighter.", "search": "The learned potential PET-MAD relaxed 64 starts, which were made by docking it at random sites. It then tried 32 changes to the lowest. Another learned potential relaxed 96 more starts. DFT relaxed 5 of the proposed structures.", "known_errors": ["Against 9 binding energies of H, O and small molecules on Ru, Rh and Ir, derived from measurements, the mean absolute error was 0.33 eV (29% of the mean size) in rev-vdW-DF2, 0.49 (43%) in r²SCAN+rVV10, 0.33 (29%) in optB88-vdW and 0.29 (25%) in RPBE. In rev-vdW-DF2, all of them were too strong. RPBE's error is mostly that of NH₃ and two alkanes, which it binds too weakly or not at all. In rev-vdW-DF2, 7 differences between them of over 0.2 eV (0.61 on average) were 25% off, and 100% had the right sign. So rev-vdW-DF2 missed our pass mark (0.2 eV and 25%, with differences under 50% off and 85% right in sign). Trends between faces are barely tested. No measured case had a halogen, a precursor or a large ligand, or was on Mo or a compound.", "In all 26 whole reactions that were checked against tabulated enthalpies (of metal halides, carbonyls and RuO₄), all four methods put the way from the gaseous precursor to the film too far uphill, by a mean 1.6 to 1.9 eV a molecule (47% to 57% of the mean size). Their spread doesn't show this error, and how it's shared among the steps is unknown.", "A random 75 early fragments were searched again, about three times as hard and from another seed. In rev-vdW-DF2 that found a state over 0.1 eV lower (3% of a mean formation energy) in 6 of them, by at most 0.8 eV. The larger ones among them had had about 50 to 65 starts on PET-MAD, where later ones have 112."], "first_starts_that_became_something_else_on_PET-MAD": {"Ru(C2H5)* + CO*": 3}, "formation_energy_eV": {"reaction": "Ru(solid) + 3 CH4(g) + H2O(g) → Ru(C2H5)(CO)* + 4.5 H2(g)", "rev-vdW-DF2": 2.8, "r²SCAN+rVV10": 2.93, "optB88-vdW": 2.73, "RPBE": 3.83, "range": "1.10 eV, 36% of their mean size (0.20 eV without RPBE)", "signs": "agree"}, "in_rev-vdW-DF2": {"bonded": "Ru to 4 Ru; C to 3 Ru; O to 1 Ru", "bonds_to_the_slab_Å": {"Ru1–Ru(s)": [2.41, 2.47, 2.88, 3.15], "C9–Ru(s)": [2.06, 2.35, 2.47], "O10–Ru(s)": [2.32]}, "own_bonds_Å": {"Ru1–C2": 2.06, "Ru1–C5": 2.42, "C2–C5": 1.5, "Ru1–H7": 1.99, "C5–H7": 1.16, "Ru1–C9": 2.0, "C9–O10": 1.24}, "bader_charge_e": -0.38, "bader_charges_e": {"Ru1": 0.34, "C2": -0.2, "C5": -0.04, "C9": 0.45, "O10": -1.08}, "work_function_eV": {"clean": 5.3, "with_it": 4.45}, "d_band_centre_of_the_bonded_atoms_when_clean_eV": -1.46, "largest_move_of_a_slab_atom_Å": 0.14, "wavenumbers_cm-1": "35 61 87 105 128 143 169 221 265 283 319 395 483 505 593 836 850 1012 1029 1124 1341 1386 1406 1478 1487 2360 2978 3001 3048 3073", "poses_and_their_eV_above_it_on_the_structures_mesh": [["Ru to 3 Ru; C to 1 Ru", -0.02], ["Ru to 4 Ru; C to 3 Ru; O to 1 Ru", 0.0], ["Ru to 3 Ru; C to 1 Ru", 0.02], ["Ru to 3 Ru; C to 1 Ru", 0.07]], "structure_Å": "Ru1 0.00 0.00 1.97; C2 -1.29 0.32 3.55; H3 -1.31 1.37 3.84; H4 -2.29 -0.08 3.36; C5 -0.34 -0.57 4.30; H6 0.19 -0.08 5.12; H7 0.53 -0.95 3.64; H8 -0.79 -1.52 4.63; C9 1.96 0.26 1.66; O10 2.85 0.87 2.27; Ru(s) -0.90 -1.09 0.02; Ru(s) -2.13 1.29 0.04; Ru(s) 1.91 -1.07 0.09; Ru(s) 0.51 1.44 0.03; Ru(s) 3.30 1.33 0.04"}, "doubts": ["Some of these results are doubtful; see the notes after them."], "notes_on_the_results": {"doubts": ["In DFT 1 of its 5 starts didn't stay whole, and the lowest of those became Ru(C2H5)* + CO*, so this minimum may be a high and short-lived one, whose energy is no guide to how strongly the face binds it."]}, "run_times": ["a search for a fragment's poses with the learned potential PET-MAD (74 atoms): 213 s on 16 vCPUs (AMD EPYC).", "relaxations with a learned potential, and not DFT (74 atoms): 23 s on one shared H100.", "rev-vdW-DF2 relaxation of a slab, 6 runs (64 to 74 atoms): 29 to 412 s each on 16 vCPUs (AMD EPYC).", "rev-vdW-DF2 single point on a slab, with a search for lower electronic states, 4 runs (64 to 74 atoms): 18 to 341 s each on 16 vCPUs (AMD EPYC).", "r²SCAN+rVV10 single point on a slab, with a search for lower electronic states, 2 runs (64 to 74 atoms): 115 to 143 s each on 16 vCPUs (AMD EPYC).", "optB88-vdW single point on a slab, with a search for lower electronic states, 2 runs (64 to 74 atoms): 35 to 63 s each on 16 vCPUs (AMD EPYC).", "RPBE single point on a slab, with a search for lower electronic states, 2 runs (64 to 74 atoms): 31 to 43 s each on 16 vCPUs (AMD EPYC).", "rev-vdW-DF2 force constants of an adsorbate by finite differences in the DFT code, 2 runs (74 atoms): 369 to 382 s each on 16 vCPUs (AMD EPYC)."]}